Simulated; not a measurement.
{"formula": "Ti3NbN4", "space_group": "Pm-3m", "property": "electron–phonon coupling and superconductivity", "method": {"name": "Harmonic phonons and their coupling to the electrons by linear response in r²SCAN, without spin–orbit coupling, and then the isotropic Eliashberg equations, with an assumed μ* of 0.13, the conventional value (arXiv:cond-mat/9604124), which we take at the phonons' root mean square energy", "program": "dft", "known_error": "In our tests on 39 superconductors it gave 0.3 to 5.5 times the measured transition temperature, and typically 1.3 times, on 20 its λ was typically 1.5 times the value inferred from experiment, and a few metals that hardly superconduct, or don't, got transitions of up to 12 K."}, "notes": ["The mesh of phonons stands for a supercell 13 Å wide. The electrons' smearing of 0.4 eV, with which the phonons were calculated, can hide a weak charge-density wave.", "Our own script gets the gap at 0 K, which is Δ and not 2Δ, from the isotropic transition by Mitrović's fit, the coherence length from that gap, and the penetration depth from λ and the plasma energy, as means over directions for a crystal without defects."], "values": {"electron_phonon_coupling_lambda": 1.21, "lambda_by_the_element_that_moves": {"Ti": 0.63, "Nb": 0.35, "N": 0.22}, "three_lowest_branches_share_of_lambda_percent": 37, "most_strongly_coupled_share_of_the_zone_that_gives_half_of_lambda_percent": 39, "superconducting_temperature_K": 23, "superconducting_temperature_at_other_mu_star_K": {"0.10": 26, "0.16": 19}, "superconducting_temperature_anisotropic_K": 24, "superconducting_temperature_by_mcmillans_formula_K": 23, "superconducting_temperature_by_allen_and_dynes_formula_K": 25, "superconducting_gap_meV": 4.0, "gap_spread_percent": 43, "london_penetration_depth_nm": 35, "coherence_length_nm": 19, "sommerfeld_coefficient_with_phonon_enhancement_mJ_per_K2_per_mol_of_formula_units": 18, "states_of_both_spins_at_fermi_level_per_eV_per_atom": 0.43, "plasma_energy_eV": 8.4, "root_mean_square_fermi_speed_1e6_m_per_s": 0.78, "coupling_weighted_logarithmic_mean_phonon_energy_meV": 25, "coupling_weighted_root_mean_square_phonon_energy_meV": 33, "lambda_times_mean_square_phonon_energy_meV2": 1300, "phonon_energy_below_which_half_of_lambda_lies_meV": 22, "highest_phonon_energy_meV": 80}, "structure": {"cell": {"a": 4.285}, "sites": [["Ti", "3c", 0, 0.5, 0.5], ["Nb", "1a", 0, 0, 0], ["N", "1b", 0.5, 0.5, 0.5], ["N", "3d", 0.5, 0, 0]], "relaxed_in": "r²SCAN", "starting_structure": "an ordered model of a disordered alloy, made by putting other elements into a structure from the Materials Project or the Crystallography Open Database and relaxing it with the learned potential PET-OMat"}, "ground_state": {"method": "r²SCAN", "program": "dft", "energy_above_hull_meV_per_atom": 61, "magnetic_order": "none"}, "notes_on_the_results": {"notes": ["The anisotropic transition temperature is from equations that let the gap vary over the Fermi surface, and follow the density of states away from the Fermi level. At a quarter of that temperature, the middle 90% of the states at the Fermi level have gaps of 3.14 to 4.87 meV, a spread of 43% of their mean.", "With an eighth of the points on the mesh for the Fermi surface, λ comes out within 1%, and the transition within 0.1 K. The full mesh's density of states is within 3% of the converged one. The phonons' own mesh wasn't refined. The phonons were calculated directly at none of the wavevectors that would double the primitive cell, so an instability there could be missed."]}, "run_times": {"this_property": ["r²SCAN single point, 2 runs (8 atoms): 5 s (108 k-points) and 6 s (1,024 k-points) on 4 vCPUs (AMD EPYC).", "r²SCAN relaxation (8 atoms, 500 k-points, 3 steps): 7 s on 4 vCPUs (AMD EPYC).", "r²SCAN DFPT electron–phonon coupling with its ground state, Boltzmann resistivity and Eliashberg equations (8 atoms, 9×9×9 k-mesh, 3×3×3 q-mesh, 20×20×20 fine k- and q-mesh): 28 min on 60 vCPUs (Intel Xeon).", "Together these used 28 vCPU-hours."]}}